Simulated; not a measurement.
{"formula": "CuPd3F9", "space_group": "Cc", "property": "Bader charges", "method": {"name": "r²SCAN+U (U = 3 eV on Cu), with Bader's analysis of the density", "program": "our DFT code", "known_error": "In our tests on over 100 crystals, our DFT code's and VASP's mean charges of an element differed by 0.01 e in the median, and by about 0.3 e at most, in perchlorates, where our DFT code's match a calculation with all the electrons."}, "notes": ["Sites are numbered by element in the order of the structure's list, and are given only where an element's atoms differ by 0.05 e or more.", "A Bader charge is not an oxidation state: in a salt it's usually smaller, and in an alloy it also counts how the atoms share the space.", "Our own script averages the atoms' charges, and gives any maximum of the density on a bond between two like atoms of a non-metal or metalloid to those atoms.", "The remaining notes are on the crystal's structure and ground state.", "r²SCAN+U can choose the wrong magnetic order, or give one to a crystal that really has none.", "Where Cu is beyond divalent, the gap and the moments can be false: r²SCAN with a U gave both to LaCuO₃, whose films are paramagnetic metals (Wang et al., arXiv:2504.07369, 2025)."], "caution": "The crystal's structure or ground state is in some doubt; see the notes after the results.", "values": {"mean_charges_e": {"Cu": 1.43, "Pd": 1.35, "F": -0.61}, "charges_of_unlike_sites_e": {"Pd1": 1.6, "Pd2": 1.18, "Pd3": 1.27, "F1": -0.63, "F2": -0.66, "F3": -0.57, "F4": -0.62, "F5": -0.58, "F6": -0.62, "F7": -0.63, "F8": -0.63, "F9": -0.54}, "mean_basin_volumes_Å3": {"Cu": 10.4, "Pd": 15.9, "F": 13.8}}, "structure": {"cell": {"a": 10.503, "b": 7.249, "c": 10.279, "beta": 103.6}, "sites": [["Cu", "4a", 0, 0.0173, 0], ["Pd", "4a", 0.0084, 0.3334, 0.2431], ["Pd", "4a", 0.1965, 0.2543, 0.8118], ["Pd", "4a", 0.3609, 0.2908, 0.1721], ["F", "4a", 0.0542, 0.1571, 0.6584], ["F", "4a", 0.0692, 0.1379, 0.3865], ["F", "4a", 0.0915, 0.4601, 0.8611], ["F", "4a", 0.173, 0.2465, 0.1619], ["F", "4a", 0.3185, 0.0711, 0.7786], ["F", "4a", 0.3312, 0.3245, 0.9704], ["F", "4a", 0.4102, 0.3138, 0.3702], ["F", "4a", 0.4161, 0.3618, 0.6222], ["F", "4a", 0.4624, 0.0044, 0.1015]], "relaxed_in": "r²SCAN+U (U = 3 eV on Cu)", "starting_structure": "a calculated one from the Alexandria database"}, "ground_state": {"method": "r²SCAN+U", "program": "our DFT code", "energy_above_hull_meV_per_atom": 140, "magnetic_order": "antiferromagnetic"}, "notes_on_the_results": {"notes": ["The basins leave out 4% of the cell, where the density is under 0.001 electrons per bohr³.", "The remaining notes are on the crystal's structure and ground state.", "The crystal has moments on Pd, which has no U, and in our tests on such compounds the gap in r²SCAN+U was typically a third of HSE06's."]}, "run_times": {"this_property": ["Our DFT code, r²SCAN+U single point with Bader charges (52 atoms, 54 k-points, spin-polarised): 6.4 min on 16 vCPUs (AMD EPYC)."]}}